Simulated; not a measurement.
{"series": "ZrO2 with n Ca on cation sites and 2n Nb on cation sites, in a cell of 32 formula units, stress-free", "what_changes": "the number n", "about": "These values are gathered from the members' own records, and the series may have further members that aren't given here. A pair of members is compared in the methods that have both. The methods disagree on it if two put it in opposite orders, each by more than any stated margin, and it's otherwise too close to tell if one is within that margin. Signs are counted likewise. A percentage is null where the mean size is within the margin. Agreement between methods doesn't show that they're right.", "quantities": [{"quantity": "the monoclinic (P2₁/c) phase's energy over the polar phase's, in meV per formula unit", "methods_and_checks": ["DFT, from structures that the learned potential PET-MAD proposed. Each semilocal functional has its own relaxations, and any other method is a single point on those of r²SCAN+rVV10. The nearest checks against measurements follow, for r²SCAN+rVV10. The tetragonal phase's energy over the monoclinic's at 0 K, against the heats of that change in hot HfO2 and ZrO2: 28% too high on 2 values (mark 30%); the change is 98% off. This missed our marks. Whether the dopants with which one lab found a high remanent polarisation (Y, La, Sr, Ba, Nd, Sm and Er) favour polar over monoclinic HfO2, at 6.25%, more than those with a low one (Al, Ga, In, Mg, Co and Ni): 42 of 42 pairs go the right way. This met our marks. The order within either group wasn't tested. Which way HfO2's phases move with more Y, Sr, Ba, Mg or Ce, against experiment: 5 of 6 go the right way. This met our marks. The wrong one is Mg's."], "members": [{"member": "n = 0 (Zr32O64)", "r²SCAN+rVV10": -34.2, "r²SCAN": -50.4, "PBEsol": -52.7, "LDA": -39.5, "HSE06": -62.7, "RPA@r²SCAN": -39.3}, {"member": "n = 1 (Zr29Nb2CaO64)", "r²SCAN+rVV10": -31.3, "r²SCAN": -46.6, "PBEsol": -49.4, "LDA": -36.9, "HSE06": -57.7}, {"member": "n = 2 (Zr26Nb4Ca2O64)", "r²SCAN+rVV10": -47.3, "r²SCAN": -61.1, "PBEsol": -64.2, "LDA": -52.1, "HSE06": -72.8}], "agreement": {"margin": 2.0, "all methods": {"on_each_member's_sign": {"agree": 3, "disagree": 0}, "on_each_pair's_order": {"agree": 3, "disagree": 0}}, "r²SCAN against r²SCAN+rVV10": {"on_each_member's_sign": {"agree": 3, "disagree": 0}, "on_each_pair's_order": {"agree": 3, "disagree": 0}, "mean_difference": -15.1, "mean_absolute_difference_as_percent_of_the_mean_size": 40.2, "mean_absolute_difference_in_changes_between_members_as_percent_of_their_mean_size": 15.0}, "PBEsol against r²SCAN+rVV10": {"on_each_member's_sign": {"agree": 3, "disagree": 0}, "on_each_pair's_order": {"agree": 3, "disagree": 0}, "mean_difference": -17.8, "mean_absolute_difference_as_percent_of_the_mean_size": 47.4, "mean_absolute_difference_in_changes_between_members_as_percent_of_their_mean_size": 10.0}, "LDA against r²SCAN+rVV10": {"on_each_member's_sign": {"agree": 3, "disagree": 0}, "on_each_pair's_order": {"agree": 3, "disagree": 0}, "mean_difference": -5.23, "mean_absolute_difference_as_percent_of_the_mean_size": 13.9, "mean_absolute_difference_in_changes_between_members_as_percent_of_their_mean_size": 5.0}, "HSE06 against r²SCAN+rVV10": {"on_each_member's_sign": {"agree": 3, "disagree": 0}, "on_each_pair's_order": {"agree": 3, "disagree": 0}, "mean_difference": -26.8, "mean_absolute_difference_as_percent_of_the_mean_size": 71.3, "mean_absolute_difference_in_changes_between_members_as_percent_of_their_mean_size": 18.8}}}, {"quantity": "the tetragonal (P4₂/nmc) phase's energy over the polar phase's, in meV per formula unit", "methods_and_checks": ["DFT, from structures that the learned potential PET-MAD proposed. Each semilocal functional has its own relaxations, and any other method is a single point on those of r²SCAN+rVV10. The nearest checks against measurements follow, for r²SCAN+rVV10. The tetragonal phase's energy over the monoclinic's at 0 K, against the heats of that change in hot HfO2 and ZrO2: 28% too high on 2 values (mark 30%); the change is 98% off. This missed our marks. Whether the dopants with which one lab found a high remanent polarisation (Y, La, Sr, Ba, Nd, Sm and Er) favour polar over monoclinic HfO2, at 6.25%, more than those with a low one (Al, Ga, In, Mg, Co and Ni): 42 of 42 pairs go the right way. This met our marks. The order within either group wasn't tested. Which way HfO2's phases move with more Y, Sr, Ba, Mg or Ce, against experiment: 5 of 6 go the right way. This met our marks. The wrong one is Mg's."], "members": [{"member": "n = 0 (Zr32O64)", "r²SCAN+rVV10": 26.8, "r²SCAN": 30.4, "PBEsol": 26.0, "LDA": 10.1, "HSE06": 31.7, "RPA@r²SCAN": 24.3}, {"member": "n = 1 (Zr29Nb2CaO64)", "r²SCAN+rVV10": 16.2, "r²SCAN": 19.2, "PBEsol": 9.3, "LDA": -4.2, "HSE06": 19.6}, {"member": "n = 2 (Zr26Nb4Ca2O64)", "note": "Its own record lists a doubt. Of the Hf and Zr that could have eight bonds in the tetragonal cell, fewer keep them in r²SCAN (46%) than in r²SCAN+rVV10 (92%). So that cell has distorted there, and part of the difference between the functionals is one of structure.", "r²SCAN+rVV10": 15.0, "PBEsol": 17.1, "LDA": 3.8, "HSE06": 14.6}]}, {"quantity": "the polar phase's gap, in eV", "methods_and_checks": ["DFT, from structures that the learned potential PET-MAD proposed. Each semilocal functional has its own relaxations, and any other method is a single point on those of r²SCAN+rVV10. The gap counts a defect's level. The nearest checks against measurements follow. The HSE06 gap, against a film of Hf0.5Zr0.5O2: 6% too high on 1 value (mark 10%). This met our marks."], "members": [{"member": "n = 0 (Zr32O64)", "r²SCAN+rVV10": 4.4, "r²SCAN": 4.4, "PBEsol": 3.87, "LDA": 3.9, "HSE06": 5.52, "G₀W₀@r²SCAN": 5.76}, {"member": "n = 1 (Zr29Nb2CaO64)", "r²SCAN+rVV10": 3.56, "r²SCAN": 3.57, "PBEsol": 3.14, "LDA": 3.15, "HSE06": 4.65}, {"member": "n = 2 (Zr26Nb4Ca2O64)", "r²SCAN+rVV10": 3.52, "r²SCAN": 3.53, "PBEsol": 3.09, "LDA": 3.1, "HSE06": 4.6}], "agreement": {"margin": 0.03, "all methods": {"on_each_member's_sign": {"agree": 3, "disagree": 0}, "on_each_pair's_order": {"agree": 3, "disagree": 0}}, "r²SCAN against r²SCAN+rVV10": {"on_each_member's_sign": {"agree": 3, "disagree": 0}, "on_each_pair's_order": {"agree": 3, "disagree": 0}, "mean_difference": 0.00667, "mean_absolute_difference_as_percent_of_the_mean_size": 0.2, "mean_absolute_difference_in_changes_between_members_as_percent_of_their_mean_size": 1.1}, "PBEsol against r²SCAN+rVV10": {"on_each_member's_sign": {"agree": 3, "disagree": 0}, "on_each_pair's_order": {"agree": 3, "disagree": 0}, "mean_difference": -0.46, "mean_absolute_difference_as_percent_of_the_mean_size": 12.0, "mean_absolute_difference_in_changes_between_members_as_percent_of_their_mean_size": 12.5}, "LDA against r²SCAN+rVV10": {"on_each_member's_sign": {"agree": 3, "disagree": 0}, "on_each_pair's_order": {"agree": 3, "disagree": 0}, "mean_difference": -0.443, "mean_absolute_difference_as_percent_of_the_mean_size": 11.6, "mean_absolute_difference_in_changes_between_members_as_percent_of_their_mean_size": 10.2}, "HSE06 against r²SCAN+rVV10": {"on_each_member's_sign": {"agree": 3, "disagree": 0}, "on_each_pair's_order": {"agree": 3, "disagree": 0}, "mean_difference": 1.1, "mean_absolute_difference_as_percent_of_the_mean_size": 28.7, "mean_absolute_difference_in_changes_between_members_as_percent_of_their_mean_size": 4.5}}}, {"quantity": "the barrier to uniform reversal by the tetragonal structure, in meV per formula unit", "methods_and_checks": ["DFT, from structures that the learned potential PET-MAD proposed. Each semilocal functional has its own relaxations, and any other method is a single point on those of r²SCAN+rVV10. A barrier is its top over the starting state, so it leaves out the larger climb from any lower structure on the way. Barriers have no measured values. The nearest checks against measurements follow, for r²SCAN+rVV10. The steepest slope of a uniform reversal's energy against its polarisation, on the route where it's least, against the coercive fields along c of (111) HfO2 films with Ce, Y or Zr: 7.7 times as large on 5 values (mark 50%). This missed our marks. Films switch by nuclei and moving walls."], "members": [{"member": "n = 0 (Zr32O64)", "r²SCAN+rVV10": 42.2, "r²SCAN": 40.8, "PBEsol": 41.5, "LDA": 39.0, "HSE06": 41.1, "RPA@r²SCAN": 45.6}, {"member": "n = 1 (Zr29Nb2CaO64)", "note": "Its own record lists a doubt. In PBEsol the band by the tetragonal structure settled on another way than in r²SCAN+rVV10, so its top (40.3 meV per formula unit) isn't counted as this route's barrier. In LDA the band by the tetragonal structure settled on another way than in r²SCAN+rVV10, so its top (39.9 meV per formula unit) isn't counted as this route's barrier.", "r²SCAN+rVV10": 36.9, "r²SCAN": 34.2, "HSE06": 33.9}, {"member": "n = 2 (Zr26Nb4Ca2O64)", "r²SCAN+rVV10": 30.5, "r²SCAN": 31.3, "PBEsol": 31.9, "LDA": 30.8, "HSE06": 27.9}], "agreement": {"margin": 2.0, "all methods": {"on_each_member's_sign": {"agree": 3, "disagree": 0}, "on_each_pair's_order": {"agree": 3, "disagree": 0}}, "r²SCAN against r²SCAN+rVV10": {"on_each_member's_sign": {"agree": 3, "disagree": 0}, "on_each_pair's_order": {"agree": 3, "disagree": 0}, "mean_difference": -1.1, "mean_absolute_difference_as_percent_of_the_mean_size": 4.5, "mean_absolute_difference_in_changes_between_members_as_percent_of_their_mean_size": 29.9}, "HSE06 against r²SCAN+rVV10": {"on_each_member's_sign": {"agree": 3, "disagree": 0}, "on_each_pair's_order": {"agree": 3, "disagree": 0}, "mean_difference": -2.23, "mean_absolute_difference_as_percent_of_the_mean_size": 6.1, "mean_absolute_difference_in_changes_between_members_as_percent_of_their_mean_size": 16.2}, "PBEsol against r²SCAN+rVV10": {"on_each_member's_sign": {"agree": 2, "disagree": 0}, "on_each_pair's_order": {"agree": 1, "disagree": 0}, "mean_difference": 0.35, "mean_absolute_difference_as_percent_of_the_mean_size": 2.9, "mean_absolute_difference_in_changes_between_members_as_percent_of_their_mean_size": 17.9}, "LDA against r²SCAN+rVV10": {"on_each_member's_sign": {"agree": 2, "disagree": 0}, "on_each_pair's_order": {"agree": 1, "disagree": 0}, "mean_difference": -1.45, "mean_absolute_difference_as_percent_of_the_mean_size": 4.8, "mean_absolute_difference_in_changes_between_members_as_percent_of_their_mean_size": 29.9}}}, {"quantity": "the barrier to uniform reversal across the cation planes, in meV per formula unit", "methods_and_checks": ["DFT, from structures that the learned potential PET-MAD proposed. Each semilocal functional has its own relaxations, and any other method is a single point on those of r²SCAN+rVV10. A barrier is its top over the starting state, so it leaves out the larger climb from any lower structure on the way. Barriers have no measured values. The nearest checks against measurements follow, for r²SCAN+rVV10. The steepest slope of a uniform reversal's energy against its polarisation, on the route where it's least, against the coercive fields along c of (111) HfO2 films with Ce, Y or Zr: 7.7 times as large on 5 values (mark 50%). This missed our marks. Films switch by nuclei and moving walls."], "members": [{"member": "n = 0 (Zr32O64)", "r²SCAN+rVV10": 129.1, "r²SCAN": 142.4, "PBEsol": 134.8, "LDA": 130.7, "HSE06": 163.8, "RPA@r²SCAN": 144.0}, {"member": "n = 1 (Zr29Nb2CaO64)", "r²SCAN+rVV10": 125.2, "r²SCAN": 137.3, "PBEsol": 129.2, "LDA": 126.5, "HSE06": 156.9}, {"member": "n = 2 (Zr26Nb4Ca2O64)", "r²SCAN+rVV10": 122.1, "r²SCAN": 133.5, "PBEsol": 123.7, "LDA": 122.2, "HSE06": 150.7}], "agreement": {"margin": 2.0, "all methods": {"on_each_member's_sign": {"agree": 3, "disagree": 0}, "on_each_pair's_order": {"agree": 3, "disagree": 0}}, "r²SCAN against r²SCAN+rVV10": {"on_each_member's_sign": {"agree": 3, "disagree": 0}, "on_each_pair's_order": {"agree": 3, "disagree": 0}, "mean_difference": 12.3, "mean_absolute_difference_as_percent_of_the_mean_size": 9.8, "mean_absolute_difference_in_changes_between_members_as_percent_of_their_mean_size": 27.1}, "PBEsol against r²SCAN+rVV10": {"on_each_member's_sign": {"agree": 3, "disagree": 0}, "on_each_pair's_order": {"agree": 3, "disagree": 0}, "mean_difference": 3.77, "mean_absolute_difference_as_percent_of_the_mean_size": 3.0, "mean_absolute_difference_in_changes_between_members_as_percent_of_their_mean_size": 58.6}, "LDA against r²SCAN+rVV10": {"on_each_member's_sign": {"agree": 3, "disagree": 0}, "on_each_pair's_order": {"agree": 3, "disagree": 0}, "mean_difference": 1.0, "mean_absolute_difference_as_percent_of_the_mean_size": 0.8, "mean_absolute_difference_in_changes_between_members_as_percent_of_their_mean_size": 21.4}, "HSE06 against r²SCAN+rVV10": {"on_each_member's_sign": {"agree": 3, "disagree": 0}, "on_each_pair's_order": {"agree": 3, "disagree": 0}, "mean_difference": 31.7, "mean_absolute_difference_as_percent_of_the_mean_size": 25.2, "mean_absolute_difference_in_changes_between_members_as_percent_of_their_mean_size": 87.1}}}, {"quantity": "the barrier on the lowest free path found, in meV per formula unit", "methods_and_checks": ["DFT, from structures that the learned potential PET-MAD proposed. Each semilocal functional has its own relaxations, and any other method is a single point on those of r²SCAN+rVV10. A barrier is its top over the starting state, so it leaves out the larger climb from any lower structure on the way. On a free path the rows of atoms needn't reverse in step, so its barrier depends on the cell's size. The main method is r²SCAN+rVV10. The other methods have only the saddle that is highest in the main one. Barriers have no measured values. The nearest checks against measurements follow, for r²SCAN+rVV10. The steepest slope of a uniform reversal's energy against its polarisation, on the route where it's least, against the coercive fields along c of (111) HfO2 films with Ce, Y or Zr: 7.7 times as large on 5 values (mark 50%). This missed our marks. Films switch by nuclei and moving walls."], "members": [{"member": "n = 0 (Zr32O64)", "note": "Its rows are in step at its top.", "r²SCAN+rVV10": 42.2, "r²SCAN": 40.8, "PBEsol": 41.6, "LDA": 38.3, "HSE06": 40.9}, {"member": "n = 1 (Zr29Nb2CaO64)", "r²SCAN+rVV10": 31.3, "r²SCAN": 29.3, "PBEsol": 31.3, "LDA": 28.2, "HSE06": 28.3}, {"member": "n = 2 (Zr26Nb4Ca2O64)", "note": "Its own record lists a doubt. In LDA no saddle was found near the free path's top, so it has no value there.", "r²SCAN+rVV10": 19.8, "r²SCAN": 19.5, "PBEsol": 20.9, "HSE06": 18.7}], "agreement": {"margin": 2.0, "all methods": {"on_each_member's_sign": {"agree": 3, "disagree": 0}, "on_each_pair's_order": {"agree": 3, "disagree": 0}}, "r²SCAN against r²SCAN+rVV10": {"on_each_member's_sign": {"agree": 3, "disagree": 0}, "on_each_pair's_order": {"agree": 3, "disagree": 0}, "mean_difference": -1.23, "mean_absolute_difference_as_percent_of_the_mean_size": 4.0, "mean_absolute_difference_in_changes_between_members_as_percent_of_their_mean_size": 7.6}, "PBEsol against r²SCAN+rVV10": {"on_each_member's_sign": {"agree": 3, "disagree": 0}, "on_each_pair's_order": {"agree": 3, "disagree": 0}, "mean_difference": 0.167, "mean_absolute_difference_as_percent_of_the_mean_size": 1.8, "mean_absolute_difference_in_changes_between_members_as_percent_of_their_mean_size": 7.6}, "HSE06 against r²SCAN+rVV10": {"on_each_member's_sign": {"agree": 3, "disagree": 0}, "on_each_pair's_order": {"agree": 3, "disagree": 0}, "mean_difference": -1.8, "mean_absolute_difference_as_percent_of_the_mean_size": 5.8, "mean_absolute_difference_in_changes_between_members_as_percent_of_their_mean_size": 8.5}, "LDA against r²SCAN+rVV10": {"on_each_member's_sign": {"agree": 2, "disagree": 0}, "on_each_pair's_order": {"agree": 1, "disagree": 0}, "mean_difference": -3.5, "mean_absolute_difference_as_percent_of_the_mean_size": 9.5, "mean_absolute_difference_in_changes_between_members_as_percent_of_their_mean_size": 7.3}}}, {"quantity": "the polarisation that reverses by the tetragonal structure, in μC/cm²", "methods_and_checks": ["DFT, from structures that the learned potential PET-MAD proposed. Each semilocal functional has its own relaxations, and any other method is a single point on those of r²SCAN+rVV10. The nearest checks against measurements follow, for r²SCAN+rVV10. The polarisation by the tetragonal route, against spontaneous ones inferred from Y-doped HfO2 films: 12% off on 3 values (mark 20%). This met our marks. That polarisation, against √3 times the remanent one of (111) HfO2 films with Ce, Y or Zr: 2.1 times as large on 5 values (mark 20%); the changes are 46% off; 2 of 2 go the right way. This missed our marks. A remanent value counts only the part of a film that is polar and switches."], "members": [{"member": "n = 0 (Zr32O64)", "r²SCAN+rVV10": 53.7, "r²SCAN": 51.7, "PBEsol": 54.5, "LDA": 56.4}, {"member": "n = 1 (Zr29Nb2CaO64)", "r²SCAN+rVV10": 53.9, "r²SCAN": 51.6, "PBEsol": 54.6, "LDA": 56.8}, {"member": "n = 2 (Zr26Nb4Ca2O64)", "r²SCAN+rVV10": 52.1, "r²SCAN": 49.4, "PBEsol": 52.8, "LDA": 55.1}], "agreement": {"margin": 0.3, "all methods": {"on_each_member's_sign": {"agree": 3, "disagree": 0}, "on_each_pair's_order": {"agree": 2, "disagree": 0, "too_close_to_tell": 1}}, "r²SCAN against r²SCAN+rVV10": {"on_each_member's_sign": {"agree": 3, "disagree": 0}, "on_each_pair's_order": {"agree": 2, "disagree": 0, "too_close_to_tell": 1}, "mean_difference": -2.33, "mean_absolute_difference_as_percent_of_the_mean_size": 4.4, "mean_absolute_difference_in_changes_between_members_as_percent_of_their_mean_size": 38.9}, "PBEsol against r²SCAN+rVV10": {"on_each_member's_sign": {"agree": 3, "disagree": 0}, "on_each_pair's_order": {"agree": 2, "disagree": 0, "too_close_to_tell": 1}, "mean_difference": 0.733, "mean_absolute_difference_as_percent_of_the_mean_size": 1.4, "mean_absolute_difference_in_changes_between_members_as_percent_of_their_mean_size": 5.6}, "LDA against r²SCAN+rVV10": {"on_each_member's_sign": {"agree": 3, "disagree": 0}, "on_each_pair's_order": {"agree": 2, "disagree": 0, "too_close_to_tell": 1}, "mean_difference": 2.87, "mean_absolute_difference_as_percent_of_the_mean_size": 5.4, "mean_absolute_difference_in_changes_between_members_as_percent_of_their_mean_size": 16.7}}}, {"quantity": "the polarisation that reverses across the cation planes, in μC/cm²", "methods_and_checks": ["DFT, from structures that the learned potential PET-MAD proposed. Each semilocal functional has its own relaxations, and any other method is a single point on those of r²SCAN+rVV10. The nearest checks against measurements follow, for r²SCAN+rVV10. The polarisation by the tetragonal route, against spontaneous ones inferred from Y-doped HfO2 films: 12% off on 3 values (mark 20%). This met our marks. That polarisation, against √3 times the remanent one of (111) HfO2 films with Ce, Y or Zr: 2.1 times as large on 5 values (mark 20%); the changes are 46% off; 2 of 2 go the right way. This missed our marks. A remanent value counts only the part of a film that is polar and switches."], "members": [{"member": "n = 0 (Zr32O64)", "r²SCAN+rVV10": 66.5, "r²SCAN": 67.8, "PBEsol": 66.2, "LDA": 66.1}, {"member": "n = 1 (Zr29Nb2CaO64)", "r²SCAN+rVV10": 66.3, "r²SCAN": 67.9, "PBEsol": 66.2, "LDA": 65.8}, {"member": "n = 2 (Zr26Nb4Ca2O64)", "r²SCAN+rVV10": 68.3, "r²SCAN": 70.2, "PBEsol": 68.3, "LDA": 67.9}], "agreement": {"margin": 0.3, "all methods": {"on_each_member's_sign": {"agree": 3, "disagree": 0}, "on_each_pair's_order": {"agree": 2, "disagree": 0, "too_close_to_tell": 1}}, "r²SCAN against r²SCAN+rVV10": {"on_each_member's_sign": {"agree": 3, "disagree": 0}, "on_each_pair's_order": {"agree": 2, "disagree": 0, "too_close_to_tell": 1}, "mean_difference": 1.6, "mean_absolute_difference_as_percent_of_the_mean_size": 2.4, "mean_absolute_difference_in_changes_between_members_as_percent_of_their_mean_size": 30.0}, "PBEsol against r²SCAN+rVV10": {"on_each_member's_sign": {"agree": 3, "disagree": 0}, "on_each_pair's_order": {"agree": 2, "disagree": 0, "too_close_to_tell": 1}, "mean_difference": -0.133, "mean_absolute_difference_as_percent_of_the_mean_size": 0.2, "mean_absolute_difference_in_changes_between_members_as_percent_of_their_mean_size": 15.0}, "LDA against r²SCAN+rVV10": {"on_each_member's_sign": {"agree": 3, "disagree": 0}, "on_each_pair's_order": {"agree": 2, "disagree": 0, "too_close_to_tell": 1}, "mean_difference": -0.433, "mean_absolute_difference_as_percent_of_the_mean_size": 0.6, "mean_absolute_difference_in_changes_between_members_as_percent_of_their_mean_size": 5.0}}}]}